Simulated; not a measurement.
{"title": "Ligand exchange on a hydrogen-ended face, on Si(100)-(2×1), with one H on each dimer atom: WCl₅ binds at Si–H and loses Cl as HCl", "sort": "ligand exchange on a hydrogen-ended face", "process": "Steps of this sort occur in a precursor's half-cycle of atomic layer deposition. These molecules and this surface are one of many combinations that were calculated for comparison, and need not be a working process.", "equation": "Si–H* + WCl₅ → Si–WCl₄* + HCl", "notation": "A star marks what is bound to the surface.", "surface": "Si(100)-(2×1), with one H on each dimer atom", "molecules": ["WCl₅, tungsten pentachloride", "HCl, hydrogen chloride"], "series": [{"series": "on several surfaces: WCl₅ binds at X–H and loses Cl as HCl", "what_changes": "the surface", "here": "Si(100)-(2×1), with one H on each dimer atom"}, {"series": "on Si(100)-(2×1), with one H on each dimer atom: MCl₅ binds at Si–H and loses Cl as HCl", "what_changes": "the central atom M", "here": "W"}, {"series": "on Si(100)-(2×1), with one H on each dimer atom: a precursor of W binds at Si–H and loses Cl as HCl", "what_changes": "the rest of the precursor", "here": "WCl₅"}], "method": {"slab": "The slab was cut from the bulk crystal, with 7 atomic layers and an H-capped back. The lowest 2 layers and their H are held. The cell has r²SCAN+rVV10's own lattice constants. This is the flat monohydride, whereas a wafer that was last cleaned in HF is rougher and richer in H. For this record DFT relaxed all but the 32 held atoms of the slab's 80 (Si₅₆H₂₄), in a periodic cell of 10.87 by 10.87 Å at 90° (1.18 nm²) that is 27.5 Å high. Any DFT that went into making the slab beforehand, as for its lattice constants, was done in our DFT code, another plane-wave PAW code.", "dft": "Plane-wave PAW DFT in VASP 6.6.1, with a cutoff of 500 eV, a 2×2 mesh of k-points shifted from Γ by 0.5 and 0.5 of a step, Gaussian smearing of 0.01 eV and a dipole correction. Each gas is one molecule in a box, at the same cutoff. The PAW datasets are VASP's Cl_h, H_GW, Si and W_sv_GW, whose projectors are applied in real space on slabs. Structures were converged on r²SCAN+rVV10's own forces, to 0.03 eV/Å unless a doubt says otherwise, by our optimiser, in which a learned potential only chooses the next point. Each energy is then a single point from a fresh start, with its total moment held at a whole number. Where a closed shell on a slab had orbitals that polarise easily, or a narrow gap, a start with opposed moments was tried too, and a triplet if that won, if the gap was narrow or, in r²SCAN+rVV10, if one atom had filled and empty levels close together. A molecule with a small gap was tried at other total moments. Other methods began from r²SCAN+rVV10's moments, and on a slab kept an open shell's total. The lowest state is given, and that search can miss a lower one. The values in HSE06-D3(BJ), rev-vdW-DF2 and RPBE are such single points on r²SCAN+rVV10's structures, and not those methods' own minima or saddles. RPBE has no dispersion term, so can put a state that dispersion binds, as it does a large adsorbed molecule, far too high. Short launches in RPBE start each run, seed its spins, and print the charges of r²SCAN+rVV10's orbitals, which they then hold still. Their energies and forces, of which VASP can warn, aren't used.", "search": "Paths were searched with the potential PET-MAD (PET-MAD-S 1.6, learned from r²SCAN without spin), with D3(BJ) added. From 2 choices of reacting atoms it relaxed 193 poses with the bonds half made, tried to climb from 5 of them to saddles, and drove the bonds from 20 other starts, and found 19 paths, repeats included. A second learned potential made 124 further searches for saddles and relaxed 200 poses of the adsorbed gas. The path that is given began as the second potential's proposal. 6 of the lowest paths were then tried in DFT. The record gives one that runs downhill from the gas if there is one, and otherwise the lowest, preferring those without side reactions. Each saddle has a negative curvature in DFT, and was followed down on both sides. A lower path, or another reaction altogether, may exist. Any barrier between the gas and the path's start wasn't searched for in DFT.", "clusters": "A value “on a cluster” is the slab's in HSE06-D3(BJ), plus the named method's less HSE06-D3(BJ)'s on H10Cl5Si4W, which is cut from each structure around the reacting atoms, with H on its 8 cut bonds. A gas is its own cluster. Those runs are PySCF's, all-electron and scalar-relativistic (X2C), with density fitting and no counterpoise correction. The functionals are in x2c-TZVPPall with added diffuse functions, and the VV10 and rVV10 terms are evaluated on densities that were converged without them. Whatever the cluster leaves out, such as most of a molecule's binding by dispersion, stays the hybrid's. As a test of the cut, the change from r²SCAN+rVV10 to HSE06-D3(BJ) in the barrier differs by 0.04 eV between cluster and slab, or 4% of that value. In six other cases, ωB97M-V's values on a cluster lay a mean 0.07 eV (6%) from its values on the whole slab in our DFT code, mostly binding more, and 0.19 eV (25%) for one adsorption.", "zero_point_terms": "They are harmonic, from the vibrations of 12 atoms at and around the reacting bonds, with all the others held. Each is for r²SCAN+rVV10's own states, and needn't suit a method whose value is between others. DFT's are from central differences of 0.03 Å, which soften the turning of an X–H, so that a free H₂'s or HF's reads up to about 200i cm⁻¹. "}, "known_errors": ["This sort of step hasn't been checked against measurements. Where 17 of our saddles' energies from the gas were set against experiments, mostly for small molecules on silicon and metals, r²SCAN+rVV10 was off by 0.38 eV on average (70% of their mean size), and too low in 16. On the same structures the error was 0.30 eV (55%) in rev-vdW-DF2, 0.28 eV (51%) in RPBE. These checks, and any counts of repeated searches, are from calculations in our DFT code, another code. On our DFT code's structures for 81 cases, VASP's barriers and energies differed from that code's by a mean 0.016 eV in r²SCAN+rVV10 (1.4% of their mean size), by 0.009 eV or less in HSE06-D3(BJ) and RPBE (under 1%), and by 0.031 eV in rev-vdW-DF2 (3%). In the 38 quickest of 64 cases that were repeated whole, r²SCAN+rVV10's values differed by a median 0.013 eV (1%). But three of those searches ended with another path or site, and had values up to fourfold, or 1.5 eV, apart.", "In 97 random steps of this kind, searched with one potential, a second search with twice the tries found a path more than 0.1 eV lower, or one with no barrier, in 16, where barriers averaged 0.9 eV. Three slower ones hadn't ended, and neither search can find a mechanism that wasn't among its routes.", "In our DFT code, a finer k-mesh moved barriers and reaction energies by under 0.01 eV on average (under 1%), and by 0.17 eV at most.", "Energies are electronic ones, extrapolated to no smearing, with no zero-point, thermal or entropy terms and no spin–orbit coupling. They hold for this slab and coverage, and the slab's size wasn't varied for this case."], "reacting_bonds": {"site_and_mechanism": "at a SiH bonded to three Si, with that group's own hydrogen", "bonds_to_form": ["H79–Cl83", "W81–Si55"], "bonds_to_break": ["Si55–H79"], "bonds_free_to_break_or_stay": ["W81–Cl83"]}, "outcome": "One saddle was found on the path.", "values": [{"quantity": "barrier", "definition": "The energy of the saddle less that of the path's start.", "eV": {"r²SCAN+rVV10": 1.04, "HSE06-D3(BJ)": 0.98, "rev-vdW-DF2": 0.97, "RPBE": 1.21, "ωB97M-V on a cluster": 1.13}, "agreement": "The slab's 3 methods with dispersion span 0.07 eV, or 7% of r²SCAN+rVV10's value.", "zero_point_term_to_add_eV": {"r²SCAN+rVV10": -0.08}}, {"quantity": "saddle's energy from the gas", "definition": "The energy of the saddle less that of the reactants apart. It's negative where the saddle lies below the gas's level.", "eV": {"r²SCAN+rVV10": 0.24, "HSE06-D3(BJ)": -0.08, "rev-vdW-DF2": 0.16, "RPBE": 1.7, "ωB97M-V on a cluster": 0.17}, "agreement": "The slab's 3 methods with dispersion disagree on the sign, and span 0.32 eV, or 133% of r²SCAN+rVV10's value. RPBE, without dispersion, has the same sign as r²SCAN+rVV10.", "zero_point_term_to_add_eV": {"r²SCAN+rVV10": -0.06}}, {"quantity": "reverse barrier", "definition": "The energy of the saddle less that of the path's end.", "eV": {"r²SCAN+rVV10": 0.32, "HSE06-D3(BJ)": 0.42, "rev-vdW-DF2": 0.27, "RPBE": 0.3, "ωB97M-V on a cluster": 0.58}, "agreement": "The slab's 3 methods with dispersion span 0.15 eV, or 47% of r²SCAN+rVV10's value.", "zero_point_term_to_add_eV": {"r²SCAN+rVV10": -0.07}}, {"quantity": "largest rise", "definition": "Each method's own largest rise from one state to a later one, between the reactants and the products, among the states that it calculated. In r²SCAN+rVV10 it's from the path's start to the saddle.", "eV": {"r²SCAN+rVV10": 1.04, "HSE06-D3(BJ)": 0.98, "rev-vdW-DF2": 0.97, "RPBE": 1.7, "ωB97M-V on a cluster": 1.13}, "agreement": "The slab's 3 methods with dispersion span 0.07 eV, or 7% of r²SCAN+rVV10's value.", "zero_point_term_to_add_eV": {"r²SCAN+rVV10": -0.08}}, {"quantity": "adsorption energy", "definition": "The energy of the path's start less that of the reactants apart. It's negative where the gas binds, before it reacts. Only places near the reacting sites were searched.", "eV": {"r²SCAN+rVV10": -0.79, "HSE06-D3(BJ)": -1.06, "rev-vdW-DF2": -0.81, "RPBE": 0.49, "ωB97M-V on a cluster": -0.96}, "agreement": "The slab's 3 methods with dispersion agree on the sign, and span 0.27 eV, or 34% of r²SCAN+rVV10's value. RPBE, without dispersion, has the opposite sign to r²SCAN+rVV10.", "zero_point_term_to_add_eV": {"r²SCAN+rVV10": 0.02}}, {"quantity": "reaction energy", "definition": "The energy of the products apart less that of the reactants apart. It's negative where the step releases energy. The surface after was relaxed from this path's end, and may not be in its lowest form.", "eV": {"r²SCAN+rVV10": -0.11, "HSE06-D3(BJ)": -0.51, "rev-vdW-DF2": -0.18, "RPBE": 0.8, "ωB97M-V on a cluster": -0.43}, "agreement": "The slab's 3 methods with dispersion agree on the sign, and span 0.40 eV, or 364% of r²SCAN+rVV10's value. RPBE, without dispersion, has the opposite sign to r²SCAN+rVV10.", "zero_point_term_to_add_eV": {"r²SCAN+rVV10": -0.04}}, {"quantity": "reaction energy before anything leaves", "definition": "The energy of the path's end less that of the reactants apart.", "eV": {"r²SCAN+rVV10": -0.07, "HSE06-D3(BJ)": -0.5, "rev-vdW-DF2": -0.11, "RPBE": 1.4, "ωB97M-V on a cluster": -0.41}, "agreement": "The slab's 3 methods with dispersion agree on the sign, and span 0.43 eV. RPBE, without dispersion, has the opposite sign to r²SCAN+rVV10.", "zero_point_term_to_add_eV": {"r²SCAN+rVV10": 0.0}}, {"quantity": "desorption energy of what leaves", "definition": "The energy of the products apart less that of the path's end. It includes the surface's relaxation afterwards, and no barrier to it was searched for.", "eV": {"r²SCAN+rVV10": -0.03, "HSE06-D3(BJ)": -0.01, "rev-vdW-DF2": -0.06, "RPBE": -0.6, "ωB97M-V on a cluster": -0.02}, "agreement": "The slab's 3 methods with dispersion agree on the sign, and span 0.05 eV.", "zero_point_term_to_add_eV": {"r²SCAN+rVV10": -0.04}}], "rate_constants": {"about": "log₁₀ of rates in s⁻¹ over one saddle at one site, by harmonic transition-state theory. Each takes its method's energies, and r²SCAN+rVV10's quantum vibrations of the atoms that the zero-point terms cover, with those under 50 cm⁻¹ raised to that. The spread is that of the methods with dispersion. It isn't the whole error, since tunnelling, other paths, anharmonic motion and the other atoms' entropy are left out. None is given where a barrier is too low for the theory, or from a molecule that the method binds by under 3kT. They haven't been checked against measurements, and aren't rates of growth or etching.", "tables": [{"of": "From the gas over the saddle. It's for a free site and an ideal gas at 1 Torr, and holds while adsorbed molecules mostly desorb again. None is given where they would mostly fill the site.", "rates": [{"celsius": 100, "log10_per_second": {"r²SCAN+rVV10": -3.4, "HSE06-D3(BJ)": null, "rev-vdW-DF2": -2.3, "RPBE": -23.2, "ωB97M-V on a cluster": -2.4}}, {"celsius": 200, "log10_per_second": {"r²SCAN+rVV10": -2.7, "HSE06-D3(BJ)": 0.8, "rev-vdW-DF2": -1.8, "RPBE": -18.3, "ωB97M-V on a cluster": -1.9}, "spread_in_decades": 3.5}, {"celsius": 300, "log10_per_second": {"r²SCAN+rVV10": -2.2, "HSE06-D3(BJ)": 0.7, "rev-vdW-DF2": -1.4, "RPBE": -15.0, "ωB97M-V on a cluster": -1.5}, "spread_in_decades": 2.9}, {"celsius": 400, "log10_per_second": {"r²SCAN+rVV10": -1.8, "HSE06-D3(BJ)": 0.6, "rev-vdW-DF2": -1.2, "RPBE": -12.7, "ωB97M-V on a cluster": -1.2}, "spread_in_decades": 2.4}]}, {"of": "From the path's start over the saddle. The molecule can desorb instead, so this doesn't rank gases by how readily they react.", "rates": [{"celsius": 100, "log10_per_second": {"r²SCAN+rVV10": -0.4, "HSE06-D3(BJ)": 0.4, "rev-vdW-DF2": 0.6, "RPBE": null, "ωB97M-V on a cluster": -1.6}, "spread_in_decades": 2.2}, {"celsius": 200, "log10_per_second": {"r²SCAN+rVV10": 2.4, "HSE06-D3(BJ)": 3.0, "rev-vdW-DF2": 3.2, "RPBE": null, "ωB97M-V on a cluster": 1.4}, "spread_in_decades": 1.8}, {"celsius": 300, "log10_per_second": {"r²SCAN+rVV10": 4.3, "HSE06-D3(BJ)": 4.8, "rev-vdW-DF2": 4.9, "RPBE": null, "ωB97M-V on a cluster": 3.4}, "spread_in_decades": 1.5}, {"celsius": 400, "log10_per_second": {"r²SCAN+rVV10": 5.5, "HSE06-D3(BJ)": 6.0, "rev-vdW-DF2": 6.1, "RPBE": null, "ωB97M-V on a cluster": 4.9}, "spread_in_decades": 1.2}]}]}, "notes": ["A separate search over sites and conformers found no product of this equation alone that lies more than 0.05 eV below this path's.", "HSE06-D3(BJ)'s exact exchange is on VASP's coarser grid (PRECFOCK = Fast). "], "states": {"about": "All of these are r²SCAN+rVV10's, unless a key names another method. An atom's number is its place in the cell, and a bonded neighbour is any atom within about 1.3 times the sum of the covalent radii, which at a saddle can be a mere contact. Energies count from the surface before the step, with any arriving gas far away. An imaginary wavenumber is from DFT's curvature along a direction that the optimiser's model gave, so its size is roughly a lower limit. Stiff vibrations are the harmonic ones above 1300 cm⁻¹, of the atoms around the reacting bonds alone. An atom's moment is that within its Voronoi cell. A slab's gap and edges are those of the whole thin slab at its k-points, surface states and underside included, so they aren't the material's own. Those points omit Γ, so they can overstate even the slab's gap, and serve only to compare states. Where a molecule has no bound empty level, its LUMO is a state of its box. The dipole is the whole cell's, and is positive where its positive end is on top. Bader's charges are left out where their basins were doubtful, and on a slab with covalent bonds between like atoms, where their signs can mislead. Hirshfeld's are on another scale, and are usually several times smaller. ", "in_order": [{"state": "the surface before the step", "is": "a minimum", "lengths_Å": {"Si55–H79": 1.49}, "stiff_vibrations_per_cm": [2153, 2159], "bonded_neighbours_Å": {"Si55": "H79 1.49, Si47 2.35, Si42 2.36, Si54 2.41", "H79": "Si55 1.49"}, "hirshfeld_charges_e": {"Si55": 0.07, "H79": -0.07}, "gap_eV": {"r²SCAN+rVV10": 1.69, "HSE06-D3(BJ)": 2.12}, "band_edges_from_the_vacuum_eV": {"r²SCAN+rVV10": {"highest_filled": -5.25, "lowest_empty": -3.56}, "HSE06-D3(BJ)": {"highest_filled": -5.5, "lowest_empty": -3.38}}, "dipole_e_Å": 0.04}, {"state": "the arriving gas", "is": "a molecule of WCl₅", "lengths_Å": {"W81–Cl83": 2.24}, "bonded_neighbours_Å": {"W81": "Cl86 2.23, Cl85 2.23, Cl83 2.24, Cl84 2.31, Cl82 2.31", "Cl83": "W81 2.24"}, "hirshfeld_charges_e": {"Cl83": -0.13}, "moments_muB": {"molecule": 1.0, "W81": 0.79}, "homo_lumo_gap_eV": {"r²SCAN+rVV10": 0.53, "HSE06-D3(BJ)": 1.55}}, {"state": "the path's start", "is": "a minimum", "energy_eV": -0.79, "lengths_Å": {"H79–Cl83": 2.83, "W81–Si55": 3.39, "Si55–H79": 1.54, "W81–Cl83": 2.32}, "stiff_vibrations_per_cm": [2064, 2173], "bonded_neighbours_Å": {"Si55": "H79 1.54, Si47 2.34, Si42 2.34, Si54 2.39", "H79": "Si55 1.54, W81 1.92", "W81": "H79 1.92, Cl85 2.25, Cl84 2.27, Cl82 2.28, Cl83 2.32, Cl86 2.34", "Cl83": "W81 2.32"}, "hirshfeld_charges_e": {"Si55": 0.08, "H79": -0.13, "Cl83": -0.19}, "moments_muB": {"cell": 1.0, "W81": 0.74}, "gap_eV": {"r²SCAN+rVV10": 0.57, "HSE06-D3(BJ)": 1.07}, "dipole_e_Å": -0.37, "other_bonds_since_the_reactants": "H79–W81 formed"}, {"state": "the saddle", "is": "a saddle", "energy_eV": 0.24, "lengths_Å": {"H79–Cl83": 1.46, "W81–Si55": 2.73, "Si55–H79": 1.96, "W81–Cl83": 2.68}, "angles_deg": {"Si55–H79–Cl83": 178, "W81–Cl83–H79": 51, "H79–Si55–W81": 50, "Cl83–W81–Si55": 79}, "imaginary_wavenumber_per_cm": 283, "stiff_vibrations_per_cm": [1334, 2169], "bonded_neighbours_Å": {"Si55": "Si47 2.35, Si42 2.39, Si54 2.42, W81 2.73", "H79": "Cl83 1.46, W81 2.10", "W81": "H79 2.10, Cl86 2.24, Cl84 2.27, Cl85 2.27, Cl82 2.32, Cl83 2.68, Si55 2.73", "Cl83": "H79 1.46, W81 2.68"}, "hirshfeld_charges_e": {"Si55": -0.04, "H79": -0.01, "Cl83": -0.05}, "moments_muB": {"cell": 1.0, "W81": 0.8}, "gap_eV": {"r²SCAN+rVV10": 0.47, "HSE06-D3(BJ)": 0.95}, "dipole_e_Å": -0.22}, {"state": "the path's end", "is": "a minimum", "energy_eV": -0.07, "lengths_Å": {"H79–Cl83": 1.3, "W81–Si55": 2.59, "Si55–H79": 3.15, "W81–Cl83": 2.94}, "stiff_vibrations_per_cm": [2044, 2636], "bonded_neighbours_Å": {"Si55": "Si47 2.36, Si42 2.40, Si54 2.41, W81 2.59", "H79": "Cl83 1.30", "W81": "Cl86 2.22, Cl85 2.29, Cl84 2.29, Cl82 2.32, Cl83 2.94, Si55 2.59", "Cl83": "H79 1.30, W81 2.94"}, "hirshfeld_charges_e": {"Si55": -0.07, "H79": 0.09, "Cl83": 0.02}, "moments_muB": {"cell": 1.0, "W81": 0.84}, "gap_eV": {"r²SCAN+rVV10": 0.73, "HSE06-D3(BJ)": 1.28}, "dipole_e_Å": -0.2}, {"state": "the surface after the step", "is": "a minimum", "lengths_Å": {"W81–Si55": 2.47}, "stiff_vibrations_per_cm": [2179], "bonded_neighbours_Å": {"Si55": "Si47 2.35, Si42 2.39, Si54 2.42, W81 2.47", "W81": "Cl85 2.24, Cl86 2.25, Cl84 2.32, Cl82 2.32, Si55 2.47"}, "hirshfeld_charges_e": {"Si55": -0.07}, "moments_muB": {"cell": 1.0, "W81": 0.82}, "gap_eV": {"r²SCAN+rVV10": 0.65, "HSE06-D3(BJ)": 1.14}, "band_edges_from_the_vacuum_eV": {"r²SCAN+rVV10": {"highest_filled": -5.52, "lowest_empty": -4.86}, "HSE06-D3(BJ)": {"highest_filled": -5.75, "lowest_empty": -4.61}}, "dipole_e_Å": -0.14}, {"state": "the leaving gas", "is": "a molecule of HCl", "lengths_Å": {"H79–Cl83": 1.28}, "stiff_vibrations_per_cm": [2977], "bonded_neighbours_Å": {"H79": "Cl83 1.28", "Cl83": "H79 1.28"}, "hirshfeld_charges_e": {"H79": 0.11, "Cl83": -0.11}, "homo_lumo_gap_eV": {"r²SCAN+rVV10": 7.79, "HSE06-D3(BJ)": 8.31}}]}, "structures": {"about": "Positions in Å of the reacting groups and the atoms that hold them, with the vacuum along +z. The slab is periodic in its plane, so two bonded atoms may be printed a cell apart. The minima and saddles are r²SCAN+rVV10's.", "the path's start": "Si42 6.84 9.42 13.74; Si47 9.61 12.18 13.69; Si54 10.41 8.62 14.91; Si55 8.73 10.31 14.79; H79 8.60 10.72 16.26; W81 7.70 11.13 17.91; Cl82 7.95 13.18 16.93; Cl83 9.86 11.28 18.73; Cl84 7.84 8.86 17.99; Cl85 6.80 11.70 19.89; Cl86 5.60 10.94 16.91", "the saddle": "Si42 6.86 9.42 13.77; Si47 9.60 12.15 13.72; Si54 10.40 8.62 14.91; Si55 8.72 10.35 14.95; H79 9.61 10.69 16.66; W81 7.66 10.92 17.39; Cl82 7.97 13.05 16.51; Cl83 10.28 11.00 17.93; Cl84 7.93 8.68 17.67; Cl85 7.56 11.84 19.47; Cl86 5.46 10.79 16.98", "the path's end": "Si42 6.87 9.43 13.77; Si47 9.59 12.15 13.73; Si54 10.38 8.65 14.89; Si55 8.70 10.38 14.99; H79 10.76 9.73 17.28; W81 7.61 10.88 17.29; Cl82 8.02 13.05 16.60; Cl83 10.50 10.87 17.85; Cl84 7.96 8.64 17.65; Cl85 7.84 11.59 19.46; Cl86 5.41 10.81 17.01"}, "run_times": ["search for the step's paths with the learned potential PET-MAD and D3(BJ) (86 atoms): 3,372 s on 16 vCPUs (AMD EPYC).", "first guesses at the step's saddles with the learned potential PET-MAD and D3(BJ) (86 atoms): 292 s on 16 vCPUs (AMD EPYC).", "searches for saddles and their ends with a learned potential, and not DFT, 3 runs (86 atoms): 7 to 101 s each on one shared H100.", "relaxations with a learned potential, and not DFT, 2 runs (84 to 86 atoms): 13 to 16 s each on one shared H100.", "checks of the proposed structures with the learned potential PET-MAD and D3(BJ), 2 runs (86 atoms): 17 to 143 s each on 8 vCPUs (AMD EPYC, Intel Xeon).", "search for the lowest product with the learned potential PET-MAD and D3(BJ) (86 atoms): 187 s on 16 vCPUs (AMD EPYC).", "single points of a molecule or a capped cluster in HSE06-D3(BJ), ωB97M-V, r²SCAN+rVV10, in a triple-zeta basis, in PySCF, 3 runs (2 to 14 atoms): 12 to 260 s each on 8 vCPUs (AMD EPYC, Intel Xeon).", "single points of a molecule or a capped cluster in HSE06-D3(BJ), ωB97M-V, r²SCAN+rVV10, in a triple-zeta basis, in PySCF, 4 runs (18 to 20 atoms): 673 to 877 s each on 16 vCPUs (AMD EPYC)."]}